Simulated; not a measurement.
{"film": "hydrogenated amorphous carbon (a-C:H) with 36% H", "guest": "Rh", "charge": "0", "method": "Plane-wave PAW DFT in our DFT code, at Γ, in fixed periodic cells with one added atom of the guest. Many starts were proposed by a learned potential, and r²SCAN found every structure here, with a cutoff of 330 eV, coarse grids and a held total spin. Energies are single points at those structures, with a free spin and the program's search for lower electronic states, in r²SCAN, r²SCAN+rVV10 and PBEsol at 570 eV, and in HSE06 and DD-PBE0 at 510 eV. (The cutoffs are smooth, and the program's warnings quote their upper ends, 10% higher.) Another method may prefer another site, spin or path than r²SCAN's. DD-PBE0 is PBE0 with 1/ε∞ of exact exchange, here 0.27. A full shell with a wide gap was tested for a magnetic state only in r²SCAN. There is no spin–orbit coupling, and no thermal or zero-point term. A cell's highest filled and lowest empty Kohn–Sham levels are given where they lie at the guest, shifted for its images, which can put them outside the gap.", "cells": "The film is modelled by 5 periodic cells, with no surface, which were chosen from 12 for a low energy and a wide gap. Each was built from chosen groups, with no dangling bond, by Wooten, Winer and Weaire's bond switching on our own rough springs, at a chosen 1.75 g/cm³, so its chemistry is assumed, and a deposited film has more defects. The learned potential PET-MAD-S 1.6 then relaxed each, with or without a brief anneal, and kept whichever of 20 or more local disturbances lowered it, and r²SCAN+rVV10 relaxed it to zero stress. This record uses 2 of them.", "check_against_measurements": "This film and charge haven't been checked. In the method's main check, which it missed, singly charged ions' barriers in SiO₂ and As₂Se₃ were about a quarter too low. Six looser comparisons were from 56% too low to 31% too high, and four disputed or doubtful measurements were missed by factors of 2 to 9.", "known_errors": "Cells' barriers scatter by a median 21% of their mean. A missed chain leaves a barrier too high, and a missed site too low. Searched twice as hard from another seed, 11 barriers under 2.8 eV moved by a mean of 7% (37% at worst). Higher ones are usually too high: 11 moved by a mean of 12% (39% at worst), mostly downwards. The RPA, at r²SCAN's structures, differed from 113 full shells' barriers by a mean of 4%, and VASP's r²SCAN from 14 barriers by 1%. In cells four times as large, 9 barriers at charge +1 moved by a mean of 1.4%, and 3 other saddles weren't found again. Real films have rarer and deeper traps, and other defects, than a few small cells do.", "film_alone": {"atoms_in_a_cell": {"C": 96, "H": 54}, "density_g_per_cm3": 1.75, "r²SCAN_permittivity_at_Γ_as_a_median_of_three_cells": {"static": 3.82, "optical": 3.73}, "gap_at_Γ_eV": {"r²SCAN": 2.42, "r²SCAN+rVV10": 2.41, "PBEsol": 2.22, "HSE06": 3.15, "DD-PBE0": 4.03}}, "definitions": "A cell's barrier is the highest top on the lowest chain of hops found that takes the guest from its lowest site to a site at least 10 Å away, and counts from the lowest site. The search, in r²SCAN, pulled the guest from the low sites in many directions, ran elastic bands between some of them, converged the saddles that mattered, and relaxed to both sides of each. The other methods were run only at the first site and r²SCAN's one or two highest tops, so they can miss their own highest. It's that atom's own barrier, with no field and no other defect. The charge is the whole cell's, and the barrier has no correction for its images. The film's strain energy is that of its atoms as they stand, with the guest taken away, over the untouched film. Its lasting change compares the last site with the first, each emptied and relaxed. Two of the film's atoms count as bonded up to 0.33 Å over their covalent radii's sum, unless both are Si, Ge, B or P and they share two or more N, O or C neighbours. A bond is listed as broken or made only if their distance also changes by over 0.5 Å, and a metal's contacts with metals, Si or Ge aren't listed.", "this_charge's_mean_energy_over_the_stablest_at_mid-gap_eV": {"r²SCAN": 0.0, "HSE06": 0.0}, "mean_barrier_eV": {"r²SCAN": 2.51, "r²SCAN+rVV10": 2.53, "PBEsol": 2.73, "HSE06": 2.56, "DD-PBE0": 2.56}, "methods_spread_percent_of_r²SCAN's": 9, "methods_agree_on_the_cells'_order": true, "rates": {"about": "log₁₀ of the rate a second of such a move, from each method's mean barrier, with an assumed prefactor of 10¹³ a second, no field, and the film and the charge unchanged. An error of 0.2 eV is 1.5 powers of ten at 400 °C.", "100 °C": {"r²SCAN": -20.9, "r²SCAN+rVV10": -21.2, "PBEsol": -23.9, "HSE06": -21.6, "DD-PBE0": -21.6, "r²SCAN's_slowest_and_fastest_cells": [-23.7, -18.1]}, "400 °C": {"r²SCAN": -5.8, "r²SCAN+rVV10": -5.9, "PBEsol": -7.4, "HSE06": -6.2, "DD-PBE0": -6.2, "r²SCAN's_slowest_and_fastest_cells": [-7.4, -4.2]}}, "by_cell": {"cell 1": {"search": "5 paths that a learned potential proposed, 575 pulls (106 of them drawing together atoms of the film that had lost a bond) and 19 bands met 268 sites and 73 converged saddles, in 28,231 force calls, of which the last 4,133 gained little or nothing.", "barrier_eV": {"r²SCAN": 2.3, "r²SCAN+rVV10": 2.29, "PBEsol": 2.49, "HSE06": 2.28, "DD-PBE0": 2.27}, "r²SCAN": {"lowest_site": {"film's_bonds_changed": {"broken": {"C–H": 3}, "made": {"C–H": 3}}, "neighbours_Å": "C 2.06, C 2.11, C 2.14, C 2.17, H 2.33", "guest's_Bader_charge_e": 0.29, "cell's_moment_μB": 1.0, "guest's_Hirshfeld_moment_μB": 0.74, "highest_filled_level": {"over_the_film's_valence_edge_eV": 0.31, "share_on_the_guest": 0.73}, "lowest_empty_level": {"over_the_film's_valence_edge_eV": 1.52, "share_on_the_guest": 0.6}, "film's_strain_energy_eV": -1.42, "atoms_within_3.6_Å_of_the_guest_xyz": "C -0.14 -1.98 0.56; C 0.71 -0.97 -1.73; C 0.07 0.22 -2.13; C -1.01 -1.27 1.44; H 0.55 2.26 0.11; H 0.83 -2.24 0.99; H 0.67 1.12 -2.25; H -2.07 -1.24 1.15; C 2.20 -1.14 -1.59; H 2.41 -1.59 -0.63; C -0.16 -2.19 -2.04; C -0.54 -2.89 -0.64; H -2.07 2.23 -0.02; H 0.04 2.50 1.79; H 2.68 -0.16 -1.57; C -0.75 -1.00 2.88; C 0.38 3.02 0.90; C -1.09 0.00 -3.10; H -0.45 1.13 3.11; H -2.68 0.51 2.20"}, "highest_top": {"distance_from_the_lowest_site_Å": 3.0, "film's_bonds_changed_since_then": "none", "neighbours_Å": "H 1.86, C 2.06, H 2.09, C 2.27, C 2.28, H 2.29, H 2.33", "guest's_Bader_charge_e": 0.25, "cell's_moment_μB": 1.0, "guest's_Hirshfeld_moment_μB": 0.72, "highest_filled_level": {"over_the_film's_valence_edge_eV": 0.85, "share_on_the_guest": 0.65}, "lowest_empty_level": {"over_the_film's_valence_edge_eV": 2.01, "share_on_the_guest": 0.55}, "film's_strain_energy_eV": -1.7, "atoms_within_3.6_Å_of_the_guest_xyz": "H -1.24 -0.87 -1.07; C 0.41 2.01 0.07; H -0.61 0.53 -1.93; C -0.91 2.03 -0.46; C 1.64 1.49 -0.56; H -1.35 0.29 1.83; H 0.80 -2.17 -0.30; H 2.05 -0.61 1.00; C -1.10 1.51 -1.96; C -1.74 -1.85 -1.06; C 0.71 2.22 1.50; C 1.84 1.09 -1.85; C -1.48 1.25 2.37; C 2.73 1.39 0.51; C 3.01 -0.07 0.91; C -0.09 1.88 2.53; C 0.30 -3.16 -0.36; C -1.14 -2.98 -0.68; H -2.95 0.73 -1.40; C -2.02 2.84 0.39"}, "hops": [{"top_eV": 2.29, "neighbours_at_the_top_Å": "H 1.76, C 2.07", "next_site_eV": 1.9, "neighbours_there_Å": "H 1.81, H 1.94, C 2.16", "guest_moves_Å": 2.2, "film's_largest_move_Å": 0.8}, {"top_eV": 2.3, "neighbours_at_the_top_Å": "H 1.86, C 2.06, H 2.09, C 2.27, C 2.28, H 2.29, H 2.33", "next_site_eV": 1.7, "neighbours_there_Å": "H 1.96, C 2.02, H 2.04, H 2.07, C 2.24, H 2.31", "guest_moves_Å": 2.7, "film's_largest_move_Å": 0.7}, {"top_eV": 2.07, "neighbours_at_the_top_Å": "H 1.77, H 2.00, C 2.15, C 2.31", "next_site_eV": 1.12, "neighbours_there_Å": "C 1.99, C 2.16, H 2.25, C 2.31", "guest_moves_Å": 3.1, "film's_largest_move_Å": 0.9}, {"top_eV": 2.12, "neighbours_at_the_top_Å": "H 2.01, C 2.04, C 2.11, C 2.11, C 2.48", "next_site_eV": 1.41, "neighbours_there_Å": "H 1.52, H 1.79, C 2.07, C 2.26, C 2.67", "guest_moves_Å": 1.9, "film's_largest_move_Å": 1.6, "lesser_sites_passed": 2}, {"top_eV": 1.79, "top_is": "the highest point of a pull or a band, as no saddle converged", "neighbours_at_the_top_Å": "H 1.55, H 1.88, C 2.03, C 2.55", "next_site_eV": 1.21, "neighbours_there_Å": "H 1.96, C 2.04, C 2.14", "guest_moves_Å": 2.2, "film's_largest_move_Å": 1.6, "lesser_sites_passed": 2}, {"top_eV": 1.55, "neighbours_at_the_top_Å": "H 1.79, C 2.08, C 2.09, C 2.20, C 2.24", "next_site_eV": 0.0, "neighbours_there_Å": "C 2.06, C 2.11, C 2.14, C 2.17, H 2.33", "guest_moves_Å": 4.1, "film's_largest_move_Å": 0.3, "lesser_sites_passed": 4}], "film's_bonds_changed_at_the_end": "none", "lasting_change_in_the_film_eV": 0.0}}, "cell 2": {"search": "10 paths that a learned potential proposed, 166 pulls and 12 bands met 97 sites and 31 converged saddles, in 8,613 force calls, of which the last 3,847 gained little or nothing.", "barrier_eV": {"r²SCAN": 2.72, "r²SCAN+rVV10": 2.76, "PBEsol": 2.96, "HSE06": 2.84, "DD-PBE0": 2.84}, "r²SCAN": {"lowest_site": {"film's_bonds_changed": "none", "neighbours_Å": "C 2.06, H 2.11, C 2.11, C 2.13, C 2.14, C 2.25", "guest's_Bader_charge_e": 0.36, "cell's_moment_μB": 1.0, "guest's_Hirshfeld_moment_μB": 0.38, "film's_strain_energy_eV": 0.63, "atoms_within_3.6_Å_of_the_guest_xyz": "C 0.75 -1.84 0.53; H -1.35 -0.72 1.46; C 1.88 -0.32 -0.91; C 0.48 2.02 -0.47; C 0.35 1.27 -1.68; C -0.41 -2.21 -0.18; C 2.33 0.61 0.03; C 1.35 0.27 -2.16; C 1.94 -1.86 -0.44; H -2.61 -0.53 -0.67; C 1.89 2.07 0.12; C -1.57 -1.74 1.86; C 0.02 -2.59 -1.52; C 2.83 0.19 1.24; C 0.90 -2.23 1.99; C -1.56 -2.68 0.68; H -0.41 2.66 1.70; H -1.28 -0.27 -2.94; C -0.51 3.19 -0.33; C -0.67 1.77 -2.67; C 1.37 -2.60 -1.62; C -1.89 2.73 -0.78; C -0.41 -2.05 2.81; C 2.07 2.34 1.63; C -1.96 2.19 -1.99; C -3.18 -1.44 -0.85"}, "highest_top": {"distance_from_the_lowest_site_Å": 5.0, "film's_bonds_changed_since_then": {"broken": {"C–H": 1}}, "neighbours_Å": "H 1.54, C 1.94, H 2.14, H 2.33", "guest's_Bader_charge_e": 0.33, "cell's_moment_μB": 1.0, "guest's_Hirshfeld_moment_μB": 0.67, "lowest_empty_level": {"over_the_film's_valence_edge_eV": 1.16, "share_on_the_guest": 0.5}, "film's_strain_energy_eV": 4.65, "atoms_within_3.6_Å_of_the_guest_xyz": "H 1.23 0.89 -0.23; C -0.74 0.52 1.71; H -1.08 -1.74 0.64; H 1.80 0.19 1.35; H 1.72 -1.51 -0.44; H 0.38 2.30 0.00; H -0.26 -1.91 -1.82; C -0.85 -2.70 0.14; C 1.71 -2.24 0.37; C -2.10 0.54 1.86; C -0.52 2.88 0.06; H -1.96 -1.77 -1.43; C -1.10 -2.46 -1.37; H 1.11 -0.25 -2.81; H -2.81 0.46 1.05; C 0.60 -2.97 0.61; H 0.75 -1.65 2.59; H 1.12 1.85 -2.35; C -0.17 1.19 2.96; C 2.73 0.18 1.94; H 3.43 0.54 -0.06; C -0.86 2.33 -2.47; H -2.99 -1.41 1.22"}, "hops": [{"top_eV": 2.3, "neighbours_at_the_top_Å": "H 1.96, C 2.05, C 2.07, C 2.11, C 2.19, C 2.28", "next_site_eV": 1.41, "neighbours_there_Å": "H 1.86, C 2.02, C 2.03, C 2.05, C 2.06", "guest_moves_Å": 2.8, "film's_largest_move_Å": 0.9}, {"top_eV": 2.1, "neighbours_at_the_top_Å": "H 1.55, C 2.01, C 2.53", "next_site_eV": 1.45, "neighbours_there_Å": "H 1.53, C 1.91, C 2.02, C 2.74", "guest_moves_Å": 2.0, "film's_largest_move_Å": 1.8, "lesser_sites_passed": 2}, {"top_eV": 2.72, "neighbours_at_the_top_Å": "H 1.54, C 1.94, H 2.14, H 2.33", "next_site_eV": 0.32, "neighbours_there_Å": "H 1.85, C 2.02, H 2.06, C 2.08, C 2.09, C 2.16, C 2.65", "guest_moves_Å": 3.4, "film's_largest_move_Å": 1.7, "lesser_sites_passed": 3}, {"top_eV": 2.68, "neighbours_at_the_top_Å": "H 1.72, H 1.87, H 2.02, H 2.05, H 2.17, C 2.20, C 2.60, C 2.62", "next_site_eV": 1.4, "neighbours_there_Å": "H 1.56, H 1.76, C 2.17, C 2.19, C 2.25", "guest_moves_Å": 3.3, "film's_largest_move_Å": 1.2, "lesser_sites_passed": 5}, {"top_eV": 2.17, "neighbours_at_the_top_Å": "H 1.96, H 2.01, C 2.09, C 2.16, C 2.19, C 2.25", "next_site_eV": 1.04, "neighbours_there_Å": "H 1.99, C 2.04, C 2.26, H 2.29, C 2.39", "guest_moves_Å": 3.1, "film's_largest_move_Å": 1.3, "lesser_sites_passed": 3}, {"top_eV": 2.33, "neighbours_at_the_top_Å": "H 1.52, H 1.93, C 2.01", "next_site_eV": 1.84, "neighbours_there_Å": "H 1.59, H 1.83, H 1.90, C 2.07, C 2.13", "guest_moves_Å": 3.1, "film's_largest_move_Å": 1.5, "lesser_sites_passed": 2}], "film's_bonds_changed_at_the_end": {"broken": {"C–H": 1}}, "lasting_change_in_the_film_eV": 0.0}}}, "run_times": ["further relaxations at one charge, in r²SCAN at the searches' cutoff, in our DFT code, 2 runs (151 atoms): 124 to 125 s each on one H100.", "a stretch of the search for hops, in r²SCAN at the searches' cutoff, in our DFT code, 5 runs (151 atoms): 176 to 4,226 s each on one H100.", "searches for saddles and their ends with a learned potential, and not DFT, 4 runs (151 atoms): 456 to 648 s each on one shared H100.", "saddles from proposed paths, in r²SCAN at the searches' cutoff, in our DFT code, 2 runs (151 atoms): 142 to 283 s each on one H100.", "bands that could complete a lower chain, in r²SCAN at the searches' cutoff, in our DFT code, 2 runs (151 atoms): 32 to 96 s each on one H100.", "single points in r²SCAN, with the search for lower states, in our DFT code, 7 runs (150 to 151 atoms): 108 to 498 s each on 8 vCPUs (AMD EPYC, AMD EPYC 9755).", "single points in r²SCAN, then r²SCAN+rVV10, then PBEsol, with the search for lower states, in our DFT code, 6 runs (151 atoms): 150 to 270 s each on 8 vCPUs (AMD EPYC 9755, Intel Xeon).", "single points in HSE06, then DD-PBE0, with the search for lower states, in our DFT code, 6 runs (151 atoms): 23 to 35 s each on one H100.", "relaxations of the film with the guest taken out, in r²SCAN at the searches' cutoff, in our DFT code, 2 runs (150 atoms): 191 to 440 s each on 4 vCPUs (AMD EPYC 9755, Intel Xeon)."]}